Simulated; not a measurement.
{"formula": "Ba2AuNpS5", "space_group": "Cmc2_1", "property": "Bader charges", "method": {"name": "r²SCAN+rVV10, with Bader's analysis of the density", "program": "our DFT code", "known_error": "In our tests on over 100 crystals, our DFT code's and VASP's mean charges of an element differed by 0.01 e in the median, and by about 0.3 e at most, in perchlorates, where our DFT code's match a calculation with all the electrons."}, "notes": ["Sites are numbered by element in the order of the structure's list, and are given only where an element's atoms differ by 0.05 e or more.", "A range is over the atoms of one site, which the magnetic order or its distortion makes unlike.", "A Bader charge is not an oxidation state: in a salt it's usually smaller, and in an alloy it also counts how the atoms share the space.", "Our own script averages the atoms' charges, and gives any maximum of the density on a bond between two like atoms of a non-metal or metalloid to those atoms.", "Electrons between the atoms, as in an electride, count as an atom's unless the density has a maximum there.", "The values leave out spin–orbit coupling.", "The remaining notes are on the crystal's structure and ground state.", "A partly filled 5f shell has several states in r²SCAN, and a calculation can end in one that is up to 0.1 eV per atom above the lowest, with another gap and another ranking of the magnetic orders.", "The ground state's moments on neptunium are the spins alone, without the orbital moments that spin–orbit coupling brings. The real moments on neptunium, and their order, may be quite different, or they may vanish.", "r²SCAN puts the filled 5f levels of neptunium too high and the empty ones too low, which can close a gap, and then makes its magnetic order unreliable.", "r²SCAN+rVV10 can give a metal moments that are too large, or that the real one lacks, and can choose the wrong order."], "caution": "The crystal's structure or ground state is in some doubt; see the notes after the results.", "structure": {"cell": {"a": 4.079, "b": 17.923, "c": 12.71}, "sites": [["Ba", "4a", 0, 0.1179, 0], ["Ba", "4a", 0, 0.1233, 0.369], ["Au", "4a", 0, 0.4552, 0.2532], ["Np", "4a", 0, 0.1971, 0.6781], ["S", "4a", 0, 0.0499, 0.6499], ["S", "4a", 0, 0.297, 0.0379], ["S", "4a", 0, 0.3018, 0.3212], ["S", "4a", 0, 0.3421, 0.6829], ["S", "4a", 0, 0.4979, 0.9281]], "relaxed_in": "r²SCAN+rVV10", "starting_structure": "a calculated one from the Alexandria database"}, "values": {"mean_charges_e": {"Ba": 1.48, "Au": 0.12, "Np": 2.01, "S": -1.02}, "charges_of_unlike_sites_e": {"S1": -0.64, "S2": {"from": -1.2, "to": -1.12}, "S3": {"from": -1.17, "to": -1.06}, "S4": {"from": -1.22, "to": -1.14}, "S5": -0.99}, "mean_basin_volumes_Å3": {"Ba": 25.7, "Au": 23.6, "Np": 18.8, "S": 27.7}}, "ground_state": {"method": "r²SCAN+rVV10", "program": "our DFT code", "energy_above_hull_meV_per_atom": 68, "magnetic_order": "ferrimagnetic"}, "notes_on_the_results": {"notes": ["The remaining notes are on the crystal's structure and ground state.", "A distortion to a lower symmetry strains the crystal by up to 0.3% and shifts atoms by up to 0.09 Å, which is averaged out in the structure that is given.", "Spin–orbit coupling takes the ground state's density of states at the Fermi level from 0.18 to 0.41 per eV per atom."]}, "run_times": {"this_property": ["Our DFT code, r²SCAN+rVV10 single point with Bader charges (36 atoms, 96 k-points, spin-polarised): 15 min on 32 vCPUs (Intel Xeon)."]}}